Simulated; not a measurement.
{"formula": "PbZrO3", "space_group": "R-3", "property": "lattice thermal conductivity", "of": {"temperature_K": 300}, "method": {"name": "the phonons' Boltzmann equation with three-phonon, four-phonon and isotope scattering, and wave-like tunnelling between branches, on forces from r²SCAN+rVV10", "program": "The DFT code, phono3py 4.13 and FourPhonon 1.3, with our own scripts for the force constants", "known_error": "In our test of r²SCAN+rVV10 near 300 K on 14 crystals of layers or chains, and none of molecules, it was typically a factor of 1.4 from the measured value, and mostly too high."}, "notes": ["The crystal is taken as perfectly ordered, and any mixing of its elements on one kind of site, as in a solid solution, would usually lower the conductivity, and greatly if their masses differ widely.", "The conductivity is a mean over directions, for the perfect lattice as it is at 0 K, whether or not that survives to this temperature.", "The force constants were fitted to the forces in 142 randomly displaced supercells, with Born charges found by perturbation theory with r²SCAN.", "Across weak bonds the value is the least sure: in three layered crystals, other random supercells moved it by 11 to 24%, and the ratio of the best direction to the worst by up to 37%.", "The strongest bonds set the cubic forces' share, which says little of a loosely held atom.", "The carriers' medians are weighted by the heat that each mode carries, and that of the free path needn't be the product of the other two. These medians follow whichever modes still carry the heat, so more scattering can raise them.", "The carriers' speed along a direction is only its part that way, and the figures that name no direction are of the mean.", "Branches are counted from the lowest at each wavevector.", "The phonons' mesh has 1,089 wavevectors, and a listed mode's share of the heat is that of all its equivalent wavevectors together. The modes nearest Γ also stand for the longer waves that the mesh misses, so their shares, and those of the lowest frequencies, depend on the mesh.", "Tunnelling between branches is in the conductivity, and is left out of the shares of the heat and of the medians.", "Wavevectors q are in the reciprocal axes of the conventional cell.", "The vibrations are calculated without spin–orbit coupling, which can shift them with such heavy atoms.", "The remaining notes are on the crystal's structure and ground state.", "The gap in r²SCAN+rVV10 is typically 20 to 30% too narrow, by our tests.", "With spin–orbit coupling a gap in r²SCAN+rVV10 is usually too narrow, so it needn't be nearer the real one than the gap without."], "caution": "The crystal's structure or ground state is in some doubt; see the notes after the results.", "structure": {"cell": {"a": 5.561, "c": 18.403}, "sites": [["Pb", "6c", 0, 0, 0.1203], ["Zr", "6c", 0, 0, 0.3367], ["O", "18f", 0.0042, 0.3652, 0.939]], "relaxed_in": "r²SCAN+rVV10", "starting_structure": "a calculated one from the Alexandria database"}, "values": {"conductivity_W_per_m_K": 5.1, "conductivity_by_axis_W_per_m_K": {"a": 6.8, "b": 6.8, "c": 1.6}, "isotopically_pure_conductivity_W_per_m_K": 5.1, "conductivity_in_100_nm_grains_W_per_m_K": 3.3, "conductivity_by_axis_within_one_100_nm_grain_W_per_m_K": {"a": 4.3, "b": 4.3, "c": 1.1}, "frequency_below_which_heat_is_carried_in_100_nm_grains_cm-1": {"50%": 51, "90%": 249}, "percent_of_heat_by_the_lowest_three_branches_in_100_nm_grains": 68, "lattice_thermal_diffusivity_mm2_per_s": 2.4, "isochoric_heat_capacity_MJ_per_m3_K": 2.07, "heat_carriers": {"median_free_path_nm": 41, "median_speed_km_per_s": 2.1, "median_lifetime_ps": 16, "percent_of_heat_capacity_that_carries_half_the_heat": 1.0}, "heat_carriers_along_the_best_direction": {"median_speed_km_per_s": 1.8, "median_lifetime_ps": 16, "percent_of_heat_capacity_that_carries_half_the_heat": 0.67}, "heat_carriers_along_the_worst_direction": {"median_speed_km_per_s": 0.92, "median_lifetime_ps": 17, "percent_of_heat_capacity_that_carries_half_the_heat": 0.65}, "frequency_below_which_heat_is_carried_cm-1": {"50%": 37, "90%": 166}, "percent_of_heat_by_frequency_cm-1": {"0 to 50": 63, "50 to 100": 21, "100 to 150": 5, "150 to 200": 4, "200 to 250": 1, "250 to 300": 2, "over 300": 4}, "percent_of_heat_by_branch": {"1": 21, "2": 29, "3": 30, "4": 2, "5": 1, "6": 1, "7 to 30": 17}, "modes_that_carry_the_most_heat": [{"branch": 3, "at": "q = (1/11, 0, 0)", "equivalent_wavevectors": 6, "frequency_cm-1": 31, "speed_km_per_s": 4.8, "lifetime_ps": 76, "percent_of_heat": 9.4}, {"branch": 2, "at": "q = (1/11, 0, 0)", "equivalent_wavevectors": 6, "frequency_cm-1": 16, "speed_km_per_s": 2.6, "lifetime_ps": 110, "percent_of_heat": 3.9}, {"branch": 3, "at": "q = (0, 1/11, 1/3)", "equivalent_wavevectors": 6, "frequency_cm-1": 33, "speed_km_per_s": 4.3, "lifetime_ps": 41, "percent_of_heat": 3.5}, {"branch": 3, "at": "q = (1/11, 0, 1/3)", "equivalent_wavevectors": 6, "frequency_cm-1": 35, "speed_km_per_s": 4.4, "lifetime_ps": 37, "percent_of_heat": 3.3}, {"branch": 2, "at": "q = (0, 1/11, 1/3)", "equivalent_wavevectors": 6, "frequency_cm-1": 21, "speed_km_per_s": 2.6, "lifetime_ps": 73, "percent_of_heat": 2.4}, {"branch": 2, "at": "q = (1/11, 0, 1/3)", "equivalent_wavevectors": 6, "frequency_cm-1": 18, "speed_km_per_s": 2.3, "lifetime_ps": 81, "percent_of_heat": 2.0}, {"branch": 1, "at": "q = (1/11, 0, 0)", "equivalent_wavevectors": 6, "frequency_cm-1": 10, "speed_km_per_s": 1.8, "lifetime_ps": 100, "percent_of_heat": 1.7}, {"branch": 2, "at": "q = (1/11, 1/11, 0)", "equivalent_wavevectors": 6, "frequency_cm-1": 28, "speed_km_per_s": 2.6, "lifetime_ps": 53, "percent_of_heat": 1.4}], "heat_capacity_weighted_anharmonic_linewidth_percent_of_frequency": 2.4, "cubic_forces_at_classical_thermal_displacements_percent_of_harmonic": 16, "four_phonon_percent_of_heat_carrying_phonons_scattering": 5, "tunnelling_percent_of_conductivity": 6}, "measured": ["Measured on PbZrO3 (Pbam): thermal conductivity 0.0136 W/(cm K), or 1.36 W/(m K) (ceramic, 345.2 K, 74.5% dense, measured in vacuum).", "Measured on PbZrO3 (Pbam): thermal conductivity 0.0136 W/(cm K) (ceramic, 345.2 K, 74.5% dense, measured in vacuum)."], "ground_state": {"method": "r²SCAN+rVV10", "program": "dft", "energy_above_hull_meV_per_atom": 89, "magnetic_order": "none"}, "notes_on_the_results": {"notes": ["The conductivity would be 5% higher without four-phonon scattering, and 4% lower in the relaxation-time approximation.", "Our own correction for the longest sound waves, which phono3py's mesh samples poorly, gives 12% of the conductivity.", "The grains' walls are taken to scatter every phonon. The conductivity in grains includes 0.28 W/(m K) of tunnelling, which was calculated again with the walls' scattering added to the modes' widths. The values by axis within one grain include tunnelling.", "Tunnelling isn't calculated again for the mean values without four-phonon scattering and with one isotope of each element, but is held at 0.28 W/(m K).", "By the fitted force constants, the lowest optical mode at Γ is 90 cm⁻¹, moving the atoms mostly perpendicular to c, with 97% of its kinetic energy on Pb; and the lowest mode of the waves that double the cell, at q = (0, 0, 3/2), is 34 cm⁻¹, moving the atoms mostly along c, with 57% of its kinetic energy on Pb, 25% on Zr and 18% on O. Under 40 cm⁻¹ the fit can be off by tens of cm⁻¹, and can hide a weak instability. A mode can be low because its atoms are heavy, so these shares needn't show which atom is held most loosely.", "A separate calculation of its harmonic spectrum, by frozen waves, found no imaginary mode at its own wavevectors.", "The remaining notes are on the crystal's structure and ground state.", "Another structure of this formula, a measured one (COD 2003071) in space group Pbam, lies 63 meV per atom below the crystal."]}, "run_times": {"this_property": ["Drawing of randomly displaced supercells: 2 s on 4 vCPUs (AMD EPYC).", "r²SCAN+rVV10 single point, 72 runs: from 10 s (30 atoms, 6 k-points) to 20 s (50 atoms, 4 k-points) on 4 vCPUs, summing to 18 min.", "r²SCAN+rVV10 single point, 74 runs: from 5 s (40 atoms, 2×2×2 k-mesh) to 16 s (50 atoms, 12 k-points) on 16 vCPUs (AMD EPYC), summing to 10 min.", "r²SCAN DFPT permittivity and Born charges with their ground state (10 atoms, 4×4×4 k-mesh, further k-points of its own for the field's response): 7 s on 16 vCPUs (AMD EPYC).", "phono3py and FourPhonon, phonon Boltzmann transport with three-phonon scattering and randomly sampled four-phonon processes, after a fit of force constants to given forces (10 atoms, 1,089 three-phonon q-points): 4.5 min on 16 vCPUs (AMD EPYC).", "Together these used 5.2 vCPU-hours."]}}